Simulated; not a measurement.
{"formula": "YIn5", "space_group": "Cmmm", "property": "relaxed structure and formation energy", "method": {"name": "r²SCAN", "program": "dft", "known_error": "On alloys and other crystals with few anions or none in our tests, it missed measured formation enthalpies by 0.05 eV per atom and volumes by 1.5% on average. Its competing phases and elements may have used any of our builds. Put on one zero, their energies agreed within 0.13 meV per atom in nine of ten, but about one magnetic run in fifty ended in another state."}, "notes": ["A learned potential took the relaxation's first steps, and DFT finished it. No distortion of lower symmetry was looked for, except any that an order of spins or orbitals brings, so the crystal may be unstable against one.", "The hull is built from a list of measured and predicted phases of these elements, in the same method. Most of those were relaxed by a learned potential and then loosely by DFT, which in a few left the potential's cell as it was.", "In our tests the cohesive energies of 22 transition metals missed by 0.4 eV per atom on average, and a compound carries its elements' errors in proportion.", "The states at the Fermi level are averaged over about 0.1 eV.", "A label such as In1 counts that element's sites, in the structure's order.", "The formation energy is relative to hcp Y (ferromagnetic in r²SCAN, unlike the real metal; the moments lower that metal by about 40 meV per Y atom) and tetragonal In.", "Our list of phases has no other structure of this formula, so none was compared."], "caution": "Some of these results are doubtful; see the notes after them.", "values": {"formation_energy_eV_per_atom": -0.276, "energy_above_hull_meV_per_atom": 76, "cohesive_energy_eV_per_atom": 2.96, "band_gap_eV": 0.0, "states_at_fermi_level_per_eV_per_atom": 0.47, "unenhanced_sommerfeld_coefficient_mJ_per_K2_per_mol_of_atoms": 1.12, "density_g_per_cm3": 7.3, "volume_Å3_per_atom": 25.14, "magnetic_order": "none", "dimensions_of_bonding": 3, "is_polar": false, "nearest_neighbours_Å": {"In–In": 3.21, "Y–In": 3.3}, "neighbours": {"Y": "12 In (4 at 3.30 and 8 at 3.31 Å) [cuboctahedron]", "In1": "8 In at 3.31 Å and 4 Y at 3.31 Å [cuboctahedron]", "In2": "10 In (2 at 3.22, 2 at 3.23 and 6 at 3.31 Å) and 2 Y at 3.30 Å [cuboctahedron]", "In3": "10 In (2 at 3.21, 2 at 3.23 and 6 at 3.31 Å) and 2 Y at 3.31 Å [cuboctahedron]"}, "lowest_mixture_of_other_formulas": [{"formula": "YIn3", "space_group": "Pm-3m", "share_of_atoms": 0.667, "formation_energy_eV_per_atom": -0.528, "structure_is_from": "the Materials Project"}, {"formula": "In", "share_of_atoms": 0.333}], "energy_above_that_mixture_meV_per_atom": 76}, "structure": {"cell": {"a": 4.662, "b": 13.803, "c": 4.688}, "sites": [["Y", "2a", 0, 0, 0], ["In", "2c", 0.5, 0, 0.5], ["In", "4i", 0, 0.3307, 0], ["In", "4j", 0, 0.1698, 0.5]], "relaxed_in": "r²SCAN", "before_relaxation": {"source": "a calculated one from the Alexandria database", "space_group": "Cmmm", "cell": {"a": 4.628, "b": 14.622, "c": 4.577}, "sites": [["Y", "2a", 0, 0, 0], ["In", "2c", 0.5, 0, 0.5], ["In", "4i", 0, 0.336, 0], ["In", "4j", 0, 0.1683, 0.5]]}}, "notes_on_the_results": {"notes": ["In a separate calculation of its elastic constants at 0 K, a strain lowered the structure's energy, so it came out mechanically unstable. These values are for it undistorted.", "No lower state came from starting with parallel or opposed spins."]}, "run_times": {"relaxation_and_ground_state": ["The learned potential PET-MAD, first guess at the structure, which DFT may not use (6 atoms): 15 s on 4 vCPUs (Intel Xeon).", "r²SCAN single point, 9 runs: from 11 s (6 atoms, 216 k-points, light settings) to 30 s (12 atoms, 108 k-points, spin-polarised, light settings) on 4 vCPUs (Intel Xeon), summing to 2.8 min.", "r²SCAN single point, 2 runs (12 atoms, spin-polarised, light settings): 8 s (144 k-points) and 9 s (120 k-points) on 16 vCPUs (Intel Xeon).", "r²SCAN relaxation, 2 runs (6 atoms): 17 s (240 k-points, 6 steps) and 33 s (280 k-points, 12 steps) on 4 vCPUs (AMD EPYC).", "r²SCAN relaxation (6 atoms, 576 k-points, 6 steps): 18 s on 16 vCPUs (AMD EPYC).", "r²SCAN single point with band energies (6 atoms, 288 k-points, bands at 245 k-points): 7 s on 16 vCPUs (AMD EPYC).", "Together these used 27 vCPU-minutes."]}}